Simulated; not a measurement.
{"formula": "MgS", "space_group": "Fm-3m", "property": "the elastic constants, and the bulk, shear and Young's moduli, in a hybrid", "method": {"name": "small strains in a hybrid, starting from the crystal as relaxed in B3LYP", "program": "dft", "run_in": "B3LYP", "as_run": ["The DFT code strained the relaxed crystal in B3LYP. Its stresses are corrected for a coarse k-mesh by runs of r²SCAN."], "in_general": "The crystal is strained slightly along each independent direction, in the hybrid that relaxed it and its own magnetic order. Each cell's atoms are relaxed on a coarse k-mesh, and r²SCAN's change of stress on a fine one corrects for that, except in a magnetic or correlated insulator, or where a strain nearly closes r²SCAN's gap. The moduli are Hill's means at 0 K. The DFT code relaxes the crystal and each strained cell's atoms, and gives the stresses. Our own scripts combine them and fit the constants."}, "notes": ["The DFT code strained the relaxed crystal in B3LYP. Its stresses are corrected for a coarse k-mesh by runs of r²SCAN."], "values": {"bulk_modulus_in_GPa": 75, "shear_modulus_in_GPa": 52, "Young's_modulus_in_GPa": 126}, "structure": {"cell": {"a": 5.246}, "sites": [["Mg", "4a", 0, 0, 0], ["S", "4b", 0.5, 0.5, 0.5]], "relaxed_in": "B3LYP", "starting_structure": "a measured one from the Crystallography Open Database"}, "notes_on_the_results": {"notes": ["Elastic constants in GPa (atoms relaxed under strains of about 1%): C₁₁ = 131, C₁₂ = 46.3, C₄₄ = 59.2.", "A polycrystal, by Hill's mean: bulk modulus 74.6 GPa, shear modulus 51.8 GPa, Young's modulus 126 GPa, Poisson's ratio 0.22.", "Held at the hybrid's lattice and not its own, and with its atoms relaxed, r²SCAN gives a bulk modulus of 72.3 GPa and a shear modulus of 53.5 GPa."]}, "run_times": {"this_calculation": ["r²SCAN relaxation in a fixed cell for the elastic constants, 3 runs (2 atoms, 8×8×8 k-mesh, 1 step): 1 to 2 s each on 4 vCPUs (AMD EPYC), summing to 5 s.", "B3LYP relaxation in a fixed cell for the elastic constants, 2 runs (2 atoms, 5×5×5 k-mesh, 1 step): 2 s each on 16 vCPUs (AMD EPYC).", "r²SCAN single point for the elastic constants, 4 runs (2 atoms): from 1 s (5×5×5 k-mesh) to 1 s (8×8×8 k-mesh) on 4 vCPUs (AMD EPYC), summing to 4 s.", "Together these used 1.7 vCPU-minutes."]}}